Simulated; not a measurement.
{"formula": "C3H9NO3S", "space_group": "P2_12_12_1", "property": "refractive index and optical absorption", "method": {"name": "r²SCAN+rVV10 by independent particles, moved to HSE06's gap, without excitons, local fields, phonons or spin–orbit coupling", "program": "dft", "known_error": "In our tests on three crystals of molecules or rare-gas atoms the refractive index was 6 to 9% too high, partly because their relaxed cells are denser than the measured ones."}, "notes": ["The onsets rest on HSE06's gap, which is too narrow in such crystals, and leave out excitons, which lower a real edge and so take back much of that error, or reverse it. In our two tests, that gap lay 0.3 and 0.4 eV above the measured edge of absorption.", "Coordinates of k are in the reciprocal axes of the conventional cell.", "The remaining notes are on the crystal's structure and ground state.", "In a crystal of molecules, the gap in r²SCAN+rVV10 was typically 35 to 45% narrower than by G₀W₀ in our tests."], "structure": {"cell": {"a": 5.338, "b": 8.867, "c": 11.828}, "sites": [["C", "4a", 0.1821, 0.1436, 0.0979], ["C", "4a", 0.1889, 0.8678, 0.0609], ["C", "4a", 0.2082, 0.7363, 0.6741], ["H", "4a", -0.0174, 0.13, 0.1132], ["H", "4a", -0.0073, 0.8612, 0.0847], ["H", "4a", 0.0067, 0.7215, 0.6619], ["H", "4a", 0.011, 0.9964, 0.6005], ["H", "4a", 0.2149, 0.0254, 0.7083], ["H", "4a", 0.2035, 0.8896, 0.9706], ["H", "4a", 0.2149, 0.1677, 0.0088], ["H", "4a", 0.2146, 0.2354, 0.585], ["H", "4a", 0.2431, 0.7631, 0.763], ["O", "4a", 0.1206, 0.9219, 0.3323], ["O", "4a", 0.2022, 0.4784, 0.0294], ["O", "4a", 0.2335, 0.4538, 0.728], ["N", "4a", 0.1967, 0.0041, 0.6226], ["S", "4a", 0.1497, 0.4427, 0.148]], "relaxed_in": "r²SCAN+rVV10", "starting_structure": "a measured one from the Crystallography Open Database"}, "values": {"refractive_index_at_long_wavelengths": 1.58, "electronic_permittivity": 2.51, "refractive_index_at_589_nm": 1.6, "refractive_index_at_589_nm_by_polarisation": {"along a": 1.59, "along b": 1.6, "along c": 1.61}, "birefringence_at_long_wavelengths": 0.018, "birefringence_at_589_nm": 0.018, "abbe_number": 77, "onset_of_direct_absorption_at_1_per_μm_eV": 7.88, "onset_above_band_gap_eV": 0.25, "onset_of_direct_absorption_at_10_per_μm_eV": 8.64, "direct_absorption_at_589_nm_per_μm": 0, "efficiency_of_an_ideal_solar_cell_0.5_μm_thick_by_direct_absorption_percent": 0.0}, "ground_state": {"method": "r²SCAN+rVV10", "program": "dft", "energy_above_hull_meV_per_atom": 128, "magnetic_order": "none"}, "notes_on_the_results": {"notes": ["Every transition is moved up by 1.26 eV, which makes the least direct gap 7.63 eV, as in HSE06. That is also its band gap.", "The transition across r²SCAN+rVV10's least direct gap, at a point near k = (0, 0.25, 0), is forbidden or nearly so: its Kane energy 2|p|²/m is under 0.01 eV. The first transition at that point whose mean Kane energy is 1 eV or more lies 0.91 eV higher.", "Some polarisation reaches 1 per μm at 7.72 eV, and at 8.26 eV all of them do, a spread of 0.53 eV. By axis, it is first reached at 7.87 eV along a, 8.26 eV along b and 7.72 eV along c.", "Up to 15 eV, the mean ε₂, smoothed by 0.1 eV, has peaks of 2.9 at 10.3 eV, 2.7 at 11.4 eV and 3.9 at 14.4 eV.", "The remaining notes are on the crystal's structure and ground state.", "Its volume ends 6% smaller than in the measured structure from which it began. The calculation leaves out thermal and zero-point expansion."]}, "run_times": {"this_property": ["HSE06 single point with band energies (68 atoms, 18 k-points, bands at 8 k-points): 24 s on 32 vCPUs (AMD EPYC).", "r²SCAN+rVV10 single point with independent-particle optics (68 atoms, 36 k-points, 18-point k-mesh for the optics, 256 bands, k·p interpolation between the k-points): 27 s on 16 vCPUs (AMD EPYC).", "r²SCAN+rVV10 single point with independent-particle optics (68 atoms, 36 k-points, 1 k-point for the optics, 110 empty bands): 39 s on 16 vCPUs (AMD EPYC).", "Together these used 30 vCPU-minutes."]}}